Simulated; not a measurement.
{"formula": "CrSnTe3", "space_group": "P2_1/m", "property": "orbital make-up of the electronic states", "method": {"name": "r²SCAN+rVV10, with Löwdin's projections of the states", "program": "our DFT code", "known_error": "In our tests on 61 crystals, our DFT code and VASP agreed within 0.05 eV on a centre and 1 point on a share nine times in ten, but another choice of orbitals often changes a share by 10 to 60% of itself, and typically moves a centre by 0.1 eV, or by 0.3 for an early metal's d and 0.7 for a metal's p."}, "notes": ["Our DFT code projects the states on free atoms' orbitals, made orthogonal by Löwdin's method, and our own script averages over energy, so counts and shares are approximate.", "A shell's centre is the mean energy of the middle 80% of its filled states, over all its element's atoms, and its marks are the means around their 10% and 90% points. Its count includes its share of the bonds, so a formally empty shell has one too.", "Energies are from the Fermi level, and states are counted down to −17 eV. A shell may have gaps between its marks, so its centre is a mean and needn't be a level. Weight in a distant band can pull a mark far out, and the centre too.", "Densities of states are of both spins, and are converged to about 5%, except beside narrow peaks and in dips. Those at the Fermi level are averaged over about 0.1 eV, so beside a steep edge they take in its tail.", "The rest of the states lies in shells that aren't named, such as most elements' outer s, or in no orbital, as between the atoms. Most metals' empty p shells aren't projected on, so their neighbours' counts and shares take in part of that weight.", "These states are calculated without spin–orbit coupling, which would split Sn 5p and Te 5p.", "The remaining notes are on the crystal's structure and ground state.", "r²SCAN+rVV10 can give a metal moments that are too large, or that the real one lacks, and can choose the wrong order."], "caution": "The crystal's structure or ground state is in some doubt; see the notes after the results.", "structure": {"cell": {"a": 7.201, "b": 4.07, "c": 9.908, "beta": 90.14}, "sites": [["Cr", "2e", 0.0761, 0.25, 0.3258], ["Sn", "2e", 0.4242, 0.25, 0.6982], ["Te", "2e", 0.067, 0.25, 0.8278], ["Te", "2e", 0.3777, 0.25, 0.1554], ["Te", "2e", 0.7842, 0.25, 0.5098]], "relaxed_in": "r²SCAN+rVV10", "starting_structure": "a calculated one from the Alexandria database"}, "values": {"filled_shells": {"Cr 3d": {"electrons_per_atom": 4.8, "centre_eV": -2.02, "lower_mark_eV": -3.9, "upper_mark_eV": -1.0}, "Sn 5s": {"electrons_per_atom": 1.7, "centre_eV": -6.62, "lower_mark_eV": -11.0, "upper_mark_eV": -1.3}, "Sn 5p": {"electrons_per_atom": 2.2, "centre_eV": null, "lower_mark_eV": null, "upper_mark_eV": -1.0}, "Te 5s": {"electrons_per_atom": 1.8, "centre_eV": -11.06, "lower_mark_eV": -12.1, "upper_mark_eV": -7.3}, "Te 5p": {"electrons_per_atom": 4.3, "centre_eV": -2.56, "lower_mark_eV": -5.1, "upper_mark_eV": -0.7}}, "states_at_the_fermi_level_per_eV_per_atom": 0.37, "mean_states_per_eV_per_atom_in_ranges_from_the_fermi_level": {"−1.5 to 0 eV": 0.72, "−0.3 to 0 eV": 0.51, "0 to 0.3 eV": 0.27, "0 to 1.5 eV": 0.28}, "shares_at_the_fermi_level_percent": {"Te 5p": 60, "Cr 3d": 13, "Sn 5s": 12, "Sn 5p": 9, "Te 5s": 2, "the rest": 4}, "states_at_the_fermi_level_per_eV_per_atom_of_its_element": {"Cr 3d": 0.23, "Sn 5s": 0.22, "Sn 5p": 0.17, "Te 5s": 0.009, "Te 5p": 0.37}}, "ground_state": {"method": "r²SCAN+rVV10", "program": "our DFT code", "energy_above_hull_meV_per_atom": 24, "magnetic_order": "ferromagnetic", "kind_of_order_is_decided_in_this_method": false}, "notes_on_the_results": {"notes": ["Part of Sn 5p lies far down, among the s bands, which pull its lower mark down to −11.2 eV, and can pull its centre too, which comes out at −4.08 eV, so neither is given as a value.", "Within 1.5 eV of the Fermi level the density of states, per eV and atom and averaged over about 0.1 eV, is highest (1.38) at the lower end of that range. Within 1.5 eV of the Fermi level it is lowest (0.14) at +0.75 eV.", "The remaining notes are on the crystal's structure and ground state.", "The magnetic order is undecided, since the lowest states are too close to rank with confidence."]}, "run_times": {"this_property": ["Our DFT code, r²SCAN+rVV10 single point with density of states (10 atoms, 180 k-points, 1,008-point k-mesh for the density of states, spin-polarised): 1.7 min on 16 vCPUs (AMD EPYC)."]}}